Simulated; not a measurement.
{"formula": "SrCu2GeS4", "space_group": "P3_221", "property": "self-trapping of a carrier as a small polaron", "of": {"carrier": "hole"}, "method": {"name": "r²SCAN supercell at one k-point, searched from several distortions in PBEsol, with the carrier's self-interaction avoided by taking its energy from an orbital of the distorted, neutral cell and its forces from a run with a twentieth of it", "program": "VASP 6.6.1, with our DFT code for the permittivities", "known_error": "In 34 cases in oxides and halides, of which only three were free holes, it agreed with measurement on whether a carrier traps itself."}, "notes": ["Only a few of the crystal's bonds and sites were distorted, so a trap elsewhere isn't ruled out.", "The remaining notes are on the crystal's structure and ground state.", "r²SCAN puts Cu's and Ag's filled d levels too high, so such a compound's gap is typically 0.6 to 1.1 eV too narrow, and can close."], "structure": {"cell": {"a": 6.138, "c": 15.208}, "sites": [["Sr", "3a", 0.4454, 0, "2/3"], ["Cu", "6c", 0.0752, 0.4237, 0.5782], ["Ge", "3b", 0.2854, 0, "1/6"], ["S", "6c", 0.0371, 0.5277, 0.948], ["S", "6c", 0.1022, 0.7674, 0.5022]], "relaxed_in": "r²SCAN", "starting_structure": "a measured one from the Crystallography Open Database"}, "values": {"trapping_energy_eV": 0.0}, "ground_state": {"method": "r²SCAN", "program": "our DFT code", "energy_above_hull_meV_per_atom": 0, "magnetic_order": "none"}, "notes_on_the_results": {"notes": ["The supercell has 72 atoms, and its images lie 10.6 Å apart. In that cell, at one mean-value k-point, away from Γ, VASP relaxed seven starting distortions with PBEsol, in which none bound the hole, and then the likeliest of them with r²SCAN. In r²SCAN, at that k-point, the undistorted cell's highest filled orbital is 66% on Cu and 32% on S, counting only what lies within spheres about the atoms.", "No self-trapped hole was found. From the likeliest starting structure it spread too far to count as localised in both functionals, even when the forces that it exerts on the atoms were artificially increased. So the trapping energy is given as 0. A large polaron, wider than the cell, isn't ruled out.", "A starting distortion around a single atom was calculated for Cu and S, and for no other element. A lower state may have been missed, since the starting structures covered two of the four sites of S.", "The remaining notes are on the crystal's structure and ground state.", "The crystal's relaxation began in space group P3_2 with 24 atoms in the primitive cell, and ended within 0.03 Å of the higher symmetry of space group P3_221.", "An estimate puts this formula's other structure higher. It rests on a stored DFT result in ABINIT's r²SCAN, shifted by a fit to the scale of our DFT code's r²SCAN. Only the shift depends on a structure that a learned potential relaxed."]}, "run_times": {"this_property": ["Our DFT code, r²SCAN single point, 2 runs (24 atoms): 23 s (72 k-points) and 28 s (32 k-points) on 4 vCPUs.", "Our DFT code, r²SCAN DFPT Γ-point phonons, permittivity and Born charges with their ground state (24 atoms, 36 k-points, further k-points of its own for the field's response): 4.0 min on 16 vCPUs (Intel Xeon).", "pydefect, finite-size charge corrections: 2 s on 4 vCPUs (Intel Xeon)."]}}